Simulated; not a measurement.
{"formula": "Pb4Fe3O8Br", "space_group": "P4/mmm", "property": "band gap", "method": {"name": "HSE06, without phonons or spin–orbit coupling, but for the values that name the coupling", "program": "dft", "known_error": "In our tests on 44 magnetic insulators of 3d metals, HSE06 missed the measured gap, mostly an edge of absorption, by 0.7 eV on average, and was usually too wide."}, "notes": ["Whether the gap is direct is judged in the zone of the magnetic cell, which is twice as large as the crystal's primitive cell and folds its bands.", "Excitations within a partly filled d shell can absorb light far below this gap.", "That is with the moments along c, and is only an estimate, since a magnet's band edges may be other states in the two methods.", "The remaining notes are on the crystal's structure and ground state.", "r²SCAN+U can choose the wrong magnetic order, or give one to a crystal that really has none."], "caution": "The crystal's structure or ground state is in some doubt; see the notes after the results.", "values": {"band_gap_eV": 2.72, "gap_type": "indirect", "least_direct_gap_eV": 2.78, "band_gap_with_spin_orbit_eV": 2.43, "sizes_of_the_largest_moments_within_atomic_spheres_μB": {"Fe": 3.94, "O": 0.13}}, "measured": ["Measured: ordered moment 4.01 μB (for Fe, 10 K, neutron powder diffraction)."], "structure": {"cell": {"a": 3.933, "c": 15.661}, "sites": [["Pb", "2g", 0, 0, 0.1131], ["Pb", "2g", 0, 0, 0.3704], ["Fe", "1c", 0.5, 0.5, 0], ["Fe", "2h", 0.5, 0.5, 0.2499], ["O", "2f", 0, 0.5, 0], ["O", "2h", 0.5, 0.5, 0.1311], ["O", "4i", 0, 0.5, 0.2811], ["Br", "1d", 0.5, 0.5, 0.5]], "relaxed_in": "r²SCAN+U (U = 2.5 eV on Fe)", "starting_structure": "a calculated one from the Materials Cloud three-dimensional crystals database, as copied in the data set Massive Atomic Diversity"}, "ground_state": {"method": "r²SCAN+U", "program": "dft", "energy_above_hull_meV_per_atom": 22, "band_gap_eV": 2.18, "band_gap_with_spin_orbit_eV": 1.88, "magnetic_order": "antiferromagnetic"}, "notes_on_the_results": {"notes": ["The gap with spin–orbit coupling is HSE06's, less the 0.29 eV that the coupling takes from the gap in r²SCAN+U on this structure.", "The remaining notes are on the crystal's structure and ground state.", "In rougher runs, whose k-points may differ, another magnetic order has nearly the lowest one's energy, and a gap in r²SCAN+U that is about 0.3 eV narrower.", "The ground state's band edges weren't searched for again with spin–orbit coupling, so its gap with that may be too wide."]}, "run_times": {"this_property": ["HSE06 single point with band energies (32 atoms, 25 k-points, bands at 6 k-points, spin-polarised): 91 s on 32 vCPUs (AMD EPYC)."]}}